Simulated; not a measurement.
{"formula": "K3Ti2Cl9", "space_group": "Cmc2_1", "property": "effective masses", "method": {"name": "r²SCAN+U+rVV10 without spin–orbit coupling or phonons, as the bare bands' conductivity masses, averaged over each edge's carriers at 300 K", "program": "The DFT code and BoltzTraP2 26.3.1"}, "notes": ["A carrier's mass is the harmonic mean over directions.", "The distance to the next band is the least at one k-point, among the states within 0.1 eV of the edge.", "The moments are held in their order, which a real crystal may have lost at 300 K. Another order, even of nearly the same energy, can halve or double a heavy mass.", "Values are capped at 50 mₑ. A heavier mass is only rough, and the interpolation's noise can make it far too light.", "These masses can depend strongly on the U, and with the same U two codes differed by a quarter in one of our tests. Real carriers in such a crystal may hop as small polarons, which are left out.", "Coordinates of k are in the reciprocal axes of the conventional cell.", "The remaining notes are on the crystal's structure and ground state.", "In our tests on five chlorides and bromides, the gap in r²SCAN with a U was up to 1.5 eV too narrow.", "r²SCAN+U+rVV10 can choose the wrong magnetic order, or give one to a crystal that really has none.", "A U can give moments to a compound with one d electron that really has none, as it does the metal SrVO₃, and VO₂, whose ions really pair.", "With a U, an order of the d orbitals can distort a crystal far more than it really does."], "caution": "Some of these results are doubtful; see the notes after them.", "values": {"electron_mass_mₑ": 6.6, "electron_masses_by_direction_mₑ": {"along a": 2.2, "along b": "over 50", "along c": "over 50"}, "electron_density_of_states_mass_mₑ": 6.2, "effective_density_of_conduction_states_at_300_K_per_cm3": 3.9e+20, "conduction_bottom_at": "Γ", "distance_to_the_next_conduction_band_of_its_spin_eV": 0.08, "hole_mass_mₑ": 7.8, "hole_masses_by_direction_mₑ": {"along b": 4.2, "along a": 7.0, "along c": "over 50"}, "hole_density_of_states_mass_mₑ": 4.9, "effective_density_of_valence_states_at_300_K_per_cm3": 2.7e+20, "valence_top_at": "zone-boundary point k = (0, 1, 0.5)", "distance_to_the_next_valence_band_of_its_spin_eV": 0.07}, "structure": {"cell": {"a": 6.86, "b": 12.024, "c": 17.6}, "sites": [["K", "4a", 0, 0.007, 0], ["K", "4a", 0, 0.3071, 0.3158], ["K", "4a", 0, 0.3547, 0.6818], ["Ti", "4a", 0, 0.3295, 0.0931], ["Ti", "4a", 0, 0.3549, 0.9075], ["Cl", "4a", 0, 0.1558, 0.1575], ["Cl", "4a", 0, 0.1977, 0.8279], ["Cl", "4a", 0, 0.498, 0.5116], ["Cl", "8b", 0.2399, 0.2592, 0.9945], ["Cl", "8b", 0.2454, 0.0999, 0.6645], ["Cl", "8b", 0.2482, 0.4459, 0.841]], "relaxed_in": "r²SCAN+U+rVV10 (U = 1.4 eV on Ti)", "starting_structure": "a guess, made by putting other elements into another crystal's structure, and relaxing or resizing it with learned potentials"}, "ground_state": {"method": "r²SCAN+U+rVV10", "program": "dft", "energy_above_hull_meV_per_atom": 10, "magnetic_order": "antiferromagnetic", "kind_of_order_is_decided_in_this_method": false}, "notes_on_the_results": {"notes": ["Electrons, whose edge lies at Γ: 2.25 mₑ along a, 93 along b and 590 along c, with a harmonic mean of 6.56. Their density-of-states mass, with all bands and valleys, is 6.23 mₑ. At the edge's own wavevector, the next band of its spin lies 0.15 eV higher. Among the states within 0.1 eV of the edge, that vertical distance falls to about 0.08 eV.", "Holes, whose edge lies at the zone-boundary point k = (0, 1, 0.5): 4.15 mₑ along b, 7.01 along a and 76000 along c, with a harmonic mean of 7.81. Their density-of-states mass, with all bands and valleys, is 4.93 mₑ. At the edge's own wavevector, the next band of its spin lies 0.13 eV lower. Among the states within 0.1 eV of the edge, that vertical distance falls to about 0.07 eV.", "The remaining notes are on the crystal's structure and ground state.", "The crystal's relaxation began in space group P6_3/mmc with 28 atoms in the primitive cell, and didn't keep that symmetry.", "The magnetic order is undecided, since the lowest states are too close to rank with confidence."], "on_the_method": {"known_error": "We have no test on magnets or on bands as narrow as its electrons' and holes', whose masses depend strongly on the functional and the U, and whose real carriers often hop as small polarons."}}, "run_times": {"this_property": ["r²SCAN+U+rVV10 single point with band energies, 4 runs (28 atoms, 72 k-points, spin-polarised): from 2.2 min (bands at 25 k-points) to 8.5 min (bands at 320 k-points) on 16 vCPUs (Intel Xeon), summing to 18 min.", "BoltzTraP2, band interpolation and Boltzmann transport (28 atoms, 14 bands, 101 irreducible k-points): 4 s on 4 vCPUs (AMD EPYC).", "Together these used 4.8 vCPU-hours."]}}